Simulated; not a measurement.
{"formula": "MnPS3", "space_group": "P-31m", "property": "electronic permittivity and Born charges", "method": {"name": "HSE06 perturbation theory, with the ions held, on the structure from r²SCAN+rVV10, in its magnetic order", "program": "dft", "known_error": "In our tests of HSE06 on 15 magnetic insulators, beside four in which it gave no value or didn't finish, the electronic permittivity was typically 6% from the measured one, and no crystal's mean error was much over 10%, except in two compounds of Eu, whose values were 20 and 51% too high, but no tested crystal was made of layers or chains."}, "notes": ["The indices and the reflectance, at normal incidence, hold well below the gap and above the vibrations, and the polarisability is by Clausius and Mossotti's relation. A single permittivity is a mean over directions, and the single index and the reflectance follow from the mean electronic permittivity. The principal indices are listed lowest first, and the birefringence is their spread.", "Tensors have x along a and y in the plane of a and b, and a Born tensor is that of the atom at its site's listed position, with a row for each direction of the field.", "The structure's stability wasn't tested in HSE06.", "The remaining notes are on the crystal's structure and ground state.", "Without a U, the gap in r²SCAN+rVV10 of a compound with moments on an open d shell can be several times too narrow.", "r²SCAN+rVV10 can choose the wrong magnetic order, or give one to a crystal that really has none."], "values": {"electronic_permittivity": 5.41, "refractive_index": 2.33, "principal_refractive_indices": [2.006, 2.47, 2.47], "birefringence": 0.464, "reflectance_below_the_gap": 0.159, "electronic_polarisability_Å3_per_formula_unit": 14.5, "electronic_permittivity_tensor": [[6.1, 0, 0], [0, 6.1, 0], [0, 0, 4.03]], "born_charges_e": [{"site": "Mn", "mean": 2.16, "tensor": [[2.61, 0, 0], [0, 2.61, 0], [0, 0, 1.26]]}, {"site": "P", "mean": 2.17, "tensor": [[2.9, 0, 0], [0, 2.9, 0], [0, 0, 0.71]]}, {"site": "S", "mean": -1.44, "tensor": [[-2.33, 0, 0.23], [0, -1.34, 0], [-0.01, 0, -0.66]]}]}, "structure": {"cell": {"a": 6.029, "c": 6.502}, "sites": [["Mn", "2c", "1/3", "2/3", 0], ["P", "2e", 0, 0, 0.1691], ["S", "6k", 0.3257, 0, 0.2486]], "relaxed_in": "r²SCAN+rVV10", "starting_structure": "a calculated one from the Open Quantum Materials Database"}, "ground_state": {"method": "r²SCAN+rVV10", "program": "dft", "energy_above_hull_meV_per_atom": 0, "magnetic_order": "antiferromagnetic"}, "run_times": {"this_property": ["HSE06 single point (20 atoms, 12 k-points, spin-polarised): 51 s on 16 vCPUs (AMD EPYC).", "HSE06 DFPT permittivity and Born charges with their ground state, 2 runs (20 atoms, spin-polarised): 10 min (12 k-points) and 2.4 h (48 k-points) on 16 vCPUs (AMD EPYC).", "Together these used 42 vCPU-hours."]}}